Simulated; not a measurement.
{"title": "H₂O breaking the Si–Si dimer bond of (*Si)₂(*SiCl)SiCl, on Si(100)-(2×1), with one Cl on each dimer atom", "sort": "cleavage of a dimer bond", "process": "chemical etching, by neutral molecules or atoms in a vacuum, with no ions, light or solvent", "equation": "(*Si)₂(*SiCl)SiCl + H₂O(g) → (*Si)₂SiCl(OH) + *SiHCl", "notation": "A star marks an atom that is bound to the rest of the solid, a dot a dangling bond, and (g) one molecule or atom in the gas.", "surface": "Si(100)-(2×1), with one Cl on each dimer atom.", "molecules": ["H₂O, water"], "series": [{"series": "A molecule breaks one of a surface atom's bonds (the proton's relay: none; the surface: Si(100)-(2×1), with one Cl on each dimer atom; the site: 1; the bond: to *SiCl (a dimer bond); the atom's end groups: Cl; the atom's bonds to the solid: 3)", "what_changes": "the etchant", "here": "H₂O"}, {"series": "A molecule breaks one of a surface atom's bonds (the etchant: H₂O; the proton's relay: none; the atom's end groups: Cl; the atom's bonds to the solid: 3; the kind of bond: one to the solid)", "what_changes": "the surface and its site, and where an atom has unlike bonds the one that breaks", "here": "Si(100)-(2×1), with one Cl on each dimer atom; site 1; (*Si)₂(*SiCl)SiCl; bond to *SiCl (a dimer bond)"}, {"series": "A molecule breaks one of a surface atom's bonds (the etchant: H₂O; the proton's relay: none; the surface: Si(100)-(2×1), with one Cl on each dimer atom; the site: 1; the atom's end groups at first: Cl; the kind of bond: one to the solid; the earlier steps' gas: Cl₂)", "what_changes": "the number of earlier steps on that atom", "here": "0, (*Si)₂(*SiCl)SiCl, bond to *SiCl (a dimer bond)"}, {"series": "A molecule breaks one of a surface atom's bonds (the etchant: H₂O; the proton's relay: none; the surface: Si(100)-(2×1), with one X on each dimer atom; the site: 1; the bond: to *SiX (a dimer bond); the atom's end groups: X; the atom's bonds to the solid: 3)", "what_changes": "the halogen X", "here": "Cl"}], "method": {"slab": "The slab was cut from the bulk crystal, with 7 atomic layers and an H-capped back. The lowest 2 layers and their H are held. For this record DFT relaxed all but the 32 held atoms of the slab's 80 (Si₅₆H₁₆Cl₈), in a periodic cell of 10.87 by 10.87 Å at 90° (1.18 nm²) that is 25 Å high. The cell's sides and the held atoms' places were set beforehand, with our DFT code, another plane-wave PAW code.", "dft": "Plane-wave PAW DFT in VASP 6.6.1, with a cutoff of 500 eV, a 2×2 mesh of k-points shifted from Γ by 0.5 and 0.5 of a step, Gaussian smearing of 0.01 eV and a dipole correction. Each gas is one molecule in a box, at the same cutoff. The PAW datasets are VASP's Cl_h, H_GW, O_GW_new and Si, whose projectors are applied in real space on slabs. Structures were converged on r²SCAN+rVV10's own forces, to 0.03 eV/Å unless a doubt says otherwise, by our optimiser, in which a learned potential only chooses the next point. A few later relaxations took BFGS steps instead. Each energy is then a single point from a fresh start, with its total moment held at a whole number. Where a closed shell on a slab had orbitals that polarise easily, or a narrow gap, a start with opposed moments was tried too, and a triplet if that won, if the gap was narrow or, in r²SCAN+rVV10, if one atom had filled and empty levels close together. A molecule with a small gap was tried at other total moments. Other methods began from r²SCAN+rVV10's moments, and on a slab kept an open shell's total. The lowest state is given, and that search can miss a lower one. The values in HSE06-D3(BJ), rev-vdW-DF2 and RPBE are such single points on r²SCAN+rVV10's structures, and not those methods' own minima or saddles. RPBE has no dispersion term, so can put a state that dispersion binds, as it does a large adsorbed molecule, far too high. Short launches in RPBE start each run, seed its spins, and print the charges of r²SCAN+rVV10's orbitals, which they then hold still. Their energies and forces, of which VASP can warn, aren't used. HSE06's exact exchange is on VASP's coarser grid (PRECFOCK = Fast), which by an estimate puts about 1% of such cases off by 0.02 to 0.05 eV, or over 10% of a small value.", "search": "Paths were searched with the potential PET-MAD (PET-MAD-S 1.6, learned from r²SCAN without spin), with D3(BJ) added. From 1 choice of reacting atoms it relaxed 112 poses with the bonds half made, tried to climb from 16 of them to saddles, and drove the bonds from 10 other starts, and found 26 paths, repeats included. 2 of the lowest paths were then tried in DFT. The record gives one that runs downhill from the gas if there is one, and otherwise the lowest, preferring those without side reactions. Each saddle has a negative curvature in DFT, and was followed down on both sides. A lower path, or another reaction altogether, may exist. Any barrier between the gas and the path's start wasn't searched for in DFT. Beside those counts, a second search from 40 new starts, with another learned potential, offered DFT one further path. The path that is given came from it. The lowest product was also sought by a second search, from new starts. DFT also relaxed an adsorbed form that an earlier search had met on this surface, for this step or another. That gave the adsorbed complex.", "clusters": "A value “on a cluster” is the slab's in HSE06-D3(BJ), plus the named method's less HSE06-D3(BJ)'s on H14Cl2OSi9, which is cut from each structure around the reacting atoms, with H on its 12 cut bonds. A gas is its own cluster. Those runs are PySCF's, all-electron and scalar-relativistic (X2C), with density fitting and no counterpoise correction. The functionals are in x2c-TZVPPall with added diffuse functions, and the VV10 and rVV10 terms are evaluated on densities that were converged without them. Whatever the cluster leaves out, such as most of a molecule's binding by dispersion, stays the hybrid's. As a test of the cut, the change from r²SCAN+rVV10 to HSE06-D3(BJ) in the barrier differs by 0.06 eV between cluster and slab, or 4% of that value. In six steps of deposition, ωB97M-V's values on a cluster lay a mean 0.07 eV (6%) from its values on the whole slab in our DFT code, mostly binding more, and 0.19 eV (25%) for one adsorption.", "zero_point_terms": "They are harmonic, from the vibrations of 11 atoms at and around the reacting bonds, with all the others held. DFT's are from central differences of 0.03 Å, which soften the turning of an X–H, so that a free H₂'s or HF's reads up to about 200i cm⁻¹. "}, "known_errors": ["Where 17 saddles from the same search were set against experiments, mostly for small molecules on silicon and metals, r²SCAN+rVV10's energy from the gas was off by 0.38 eV on average (70% of their mean size), and too low in 16. Against seven measured activation energies of eliminations from silanes, halodisilanes and germanes in the gas, r²SCAN+rVV10 with zero-point terms was off by 0.18 eV on average (8%), and missed our mark on the changes between like reactions (0.28 eV off, or about 100% of their mean size). On those molecules ωB97M-V (7%) and CCSD(T) (5%) met our marks. The highest step of one atom's removal didn't predict the measured activation energies of eight whole etches of Si and SiO₂, and missed our mark. Three of those, all by halogens or their atoms, had a stage for which no path to a stable product was found, and the other five were off by 0.8 eV on average (about 80%). These checks, and any counts of repeated searches, are from calculations in our DFT code, another code. The quickest 26 of 28 steps that were searched afresh in both codes had the same sort of outcome, though in one a search found only a part of the path. Their r²SCAN+rVV10 barriers and other energies differed by a mean 0.018 eV (under 2%), and by at most 0.05 eV but for two reaction energies (0.13 and 0.28 eV), whose searches probably found different products. The other 2 weren't compared.", "In a random 44 steps with a whole barrier, a harder search from another seed moved that by a mean 0.04 eV (3%), and lowered no highest saddle by over 0.05 eV, but in two it found only a barrier 0.3 or 0.5 eV (5 or 48%) higher. Of eight with a partial or stray path, it lowered one by 1.05 eV (75% of those barriers' mean). Of 11 with no barrier, it gave a saddle in one. ", "Energies are electronic ones, extrapolated to no smearing, with no zero-point, thermal or entropy terms and no spin–orbit coupling. They hold for this slab and coverage, and the slab's size wasn't varied for this case."], "reacting_bonds": {"mechanism_searched": "The reacting Si atom gains OH, and the Si atom from which it parts gains H.", "site_and_mechanism": "directly", "bonds_to_form": ["Si49–O81", "Si52–H82"], "bonds_to_break": ["O81–H82", "Si49–Si52"]}, "outcome": "One saddle was found on the path.", "values": [{"quantity": "barrier", "definition": "The energy of the saddle less that of the adsorbed complex. The path itself starts 0.22 eV above the latter, and no barrier between those two was calculated.", "eV": {"r²SCAN+rVV10": 1.56, "HSE06-D3(BJ)": 1.56, "rev-vdW-DF2": 1.49, "RPBE": 1.67, "ωB97M-V on a cluster": 1.6}, "agreement": "The slab's 3 methods with dispersion span 0.07 eV, or 4% of r²SCAN+rVV10's value.", "zero_point_term_to_add_eV": {"r²SCAN+rVV10": -0.1}}, {"quantity": "saddle's energy from the gas", "definition": "The energy of the saddle less that of the reactants apart. It's negative where the saddle lies below the gas's level.", "eV": {"r²SCAN+rVV10": 1.17, "HSE06-D3(BJ)": 1.26, "rev-vdW-DF2": 1.14, "RPBE": 1.97, "ωB97M-V on a cluster": 1.28}, "agreement": "The slab's 3 methods with dispersion agree on the sign, and span 0.12 eV, or 10% of r²SCAN+rVV10's value. RPBE, without dispersion, has the same sign as r²SCAN+rVV10.", "zero_point_term_to_add_eV": {"r²SCAN+rVV10": -0.03}}, {"quantity": "reverse barrier", "definition": "The energy of the saddle less that of the path's end.", "eV": {"r²SCAN+rVV10": 1.45, "HSE06-D3(BJ)": 1.4, "rev-vdW-DF2": 1.32, "RPBE": 1.34, "ωB97M-V on a cluster": 1.6}, "agreement": "The slab's 3 methods with dispersion span 0.13 eV, or 9% of r²SCAN+rVV10's value.", "zero_point_term_to_add_eV": {"r²SCAN+rVV10": -0.05}}, {"quantity": "largest rise", "definition": "Each method's own largest rise from one state to a later one, between the reactants and the products, among the states that it calculated. In r²SCAN+rVV10 it's from the adsorbed complex to the saddle.", "eV": {"r²SCAN+rVV10": 1.56, "HSE06-D3(BJ)": 1.56, "rev-vdW-DF2": 1.49, "RPBE": 1.97, "ωB97M-V on a cluster": 1.6}, "agreement": "The slab's 3 methods with dispersion span 0.07 eV, or 4% of r²SCAN+rVV10's value.", "zero_point_term_to_add_eV": {"r²SCAN+rVV10": -0.1}}, {"quantity": "adsorption energy", "definition": "The energy of the adsorbed complex less that of the reactants apart. It's negative where the gas binds, before it reacts. Only places near the reacting sites were searched.", "eV": {"r²SCAN+rVV10": -0.39, "HSE06-D3(BJ)": -0.31, "rev-vdW-DF2": -0.34, "RPBE": 0.3, "ωB97M-V on a cluster": -0.33}, "agreement": "The slab's 3 methods with dispersion agree on the sign, and span 0.08 eV, or 21% of r²SCAN+rVV10's value. RPBE, without dispersion, has the opposite sign to r²SCAN+rVV10.", "zero_point_term_to_add_eV": {"r²SCAN+rVV10": 0.07}}, {"quantity": "reaction energy", "definition": "The energy of the path's end less that of the reactants apart. It's negative where the step releases energy. The product is the minimum in which this path ends, and may not be the lowest.", "eV": {"r²SCAN+rVV10": -0.28, "HSE06-D3(BJ)": -0.15, "rev-vdW-DF2": -0.17, "RPBE": 0.63, "ωB97M-V on a cluster": -0.32}, "agreement": "The slab's 3 methods with dispersion agree on the sign, and span 0.13 eV, or 46% of r²SCAN+rVV10's value. RPBE, without dispersion, has the opposite sign to r²SCAN+rVV10.", "zero_point_term_to_add_eV": {"r²SCAN+rVV10": 0.02}}, {"quantity": "reaction energy to the lowest product found", "definition": "The same equation's energy, to the lowest product found, which was built from another form of it by exchanging the places of unlike groups on one or two atoms, and relaxed by DFT. No path to that product was calculated. This case's series take this value. Its route or site: directly. In it Si49 is bonded to O81, Cl73, Si41 and Si48; Si52 is bonded to H82, Cl76, Si43 and Si44; O81 is bonded to H83 and Si49; H82 is bonded to Si52.", "eV": {"r²SCAN+rVV10": -0.77, "HSE06-D3(BJ)": -0.61, "rev-vdW-DF2": -0.63, "RPBE": 0.14}, "agreement": "The slab's 3 methods with dispersion agree on the sign, and span 0.16 eV, or 21% of r²SCAN+rVV10's value. RPBE, without dispersion, has the opposite sign to r²SCAN+rVV10."}], "rate_constants": {"about": "log₁₀ of rates in s⁻¹ over one saddle at one site, by harmonic transition-state theory. Each takes its method's energies, and r²SCAN+rVV10's quantum vibrations of the atoms that the zero-point terms cover, with those under 50 cm⁻¹ raised to that. The spread is that of the methods with dispersion. It isn't the whole error, since tunnelling, other paths, anharmonic motion and the other atoms' entropy are left out. None is given where a barrier is too low for the theory, or from a molecule that the method binds by under 3kT. They haven't been checked against measurements, and aren't rates of growth or etching.", "tables": [{"of": "From the gas over the saddle. It's for a free site and an ideal gas at 1 Torr, and holds while adsorbed molecules mostly desorb again. None is given where they would mostly fill the site.", "rates": [{"celsius": 25, "log10_per_second": {"r²SCAN+rVV10": -16.7, "HSE06-D3(BJ)": -18.2, "rev-vdW-DF2": -16.3, "RPBE": -30.3, "ωB97M-V on a cluster": -18.6}, "spread_in_decades": 2.3}, {"celsius": 250, "log10_per_second": {"r²SCAN+rVV10": -8.6, "HSE06-D3(BJ)": -9.5, "rev-vdW-DF2": -8.4, "RPBE": -16.4, "ωB97M-V on a cluster": -9.7}, "spread_in_decades": 1.3}, {"celsius": 600, "log10_per_second": {"r²SCAN+rVV10": -4.2, "HSE06-D3(BJ)": -4.7, "rev-vdW-DF2": -4.1, "RPBE": -8.8, "ωB97M-V on a cluster": -4.8}, "spread_in_decades": 0.7}]}, {"of": "From the adsorbed complex over the saddle. The molecule can desorb instead, so this doesn't rank gases by how readily they react.", "rates": [{"celsius": 25, "log10_per_second": {"r²SCAN+rVV10": -12.1, "HSE06-D3(BJ)": -12.3, "rev-vdW-DF2": -11.0, "RPBE": null, "ωB97M-V on a cluster": -12.9}, "spread_in_decades": 1.9}, {"celsius": 250, "log10_per_second": {"r²SCAN+rVV10": -1.7, "HSE06-D3(BJ)": -1.7, "rev-vdW-DF2": -1.0, "RPBE": null, "ωB97M-V on a cluster": -2.1}, "spread_in_decades": 1.1}, {"celsius": 600, "log10_per_second": {"r²SCAN+rVV10": 3.9, "HSE06-D3(BJ)": 3.8, "rev-vdW-DF2": 4.3, "RPBE": null, "ωB97M-V on a cluster": 3.6}, "spread_in_decades": 0.7}]}, {"of": "Backwards from the path's end over the saddle.", "rates": [{"celsius": 25, "log10_per_second": {"r²SCAN+rVV10": -10.9, "HSE06-D3(BJ)": -10.1, "rev-vdW-DF2": -8.7, "RPBE": -9.0, "ωB97M-V on a cluster": -13.4}, "spread_in_decades": 4.7}, {"celsius": 250, "log10_per_second": {"r²SCAN+rVV10": -0.6, "HSE06-D3(BJ)": -0.2, "rev-vdW-DF2": 0.6, "RPBE": 0.4, "ωB97M-V on a cluster": -2.0}, "spread_in_decades": 2.6}, {"celsius": 600, "log10_per_second": {"r²SCAN+rVV10": 4.8, "HSE06-D3(BJ)": 5.1, "rev-vdW-DF2": 5.6, "RPBE": 5.5, "ωB97M-V on a cluster": 4.0}, "spread_in_decades": 1.6}]}]}, "states": {"about": "All of these are r²SCAN+rVV10's, unless a key names another method. An atom's number is its place in the cell, and a bonded neighbour is any atom within about 1.3 times the sum of the covalent radii, which at a saddle can be a mere contact. Energies count from the surface before the step, with any arriving gas far away. An imaginary wavenumber is from DFT's curvature along a direction that the optimiser's model gave, so its size is roughly a lower limit. Stiff vibrations are the harmonic ones above 1300 cm⁻¹, of the atoms around the reacting bonds alone. A slab's gap and edges are those of the whole thin slab at its k-points, surface states and underside included, so they aren't the material's own. Those points omit Γ, so they can overstate even the slab's gap, and serve only to compare states. Where a molecule has no bound empty level, its LUMO is a state of its box. The dipole is the whole cell's, and is positive where its positive end is on top. Bader's charges are left out where their basins were doubtful, and on a slab with covalent bonds between like atoms, where their signs can mislead. Hirshfeld's are on another scale, and are usually several times smaller. ", "in_order": [{"state": "the surface before the step", "is": "a minimum", "lengths_Å": {"Si49–Si52": 2.42}, "bonded_neighbours_Å": {"Si49": "Cl73 2.06, Si41 2.35, Si48 2.35, Si52 2.42", "Si52": "Cl76 2.06, Si44 2.35, Si43 2.35, Si49 2.42"}, "hirshfeld_charges_e": {"Si49": 0.1, "Si52": 0.1}, "gap_eV": {"r²SCAN+rVV10": 1.51, "HSE06-D3(BJ)": 1.96}, "band_edges_from_the_vacuum_eV": {"r²SCAN+rVV10": {"highest_filled": -6.21, "lowest_empty": -4.7}, "HSE06-D3(BJ)": {"highest_filled": -6.54, "lowest_empty": -4.58}}, "dipole_e_Å": -0.65}, {"state": "the arriving gas", "is": "a molecule of H₂O", "lengths_Å": {"O81–H82": 0.96}, "stiff_vibrations_per_cm": [1629, 3778, 3882], "bonded_neighbours_Å": {"O81": "H82 0.96, H83 0.96", "H82": "O81 0.96"}, "hirshfeld_charges_e": {"O81": -0.31, "H82": 0.15}, "homo_lumo_gap_eV": {"r²SCAN+rVV10": 7.19, "HSE06-D3(BJ)": 7.95}}, {"state": "the adsorbed complex", "is": "a minimum off the path, the lowest that was found with the gas whole, which may lie at another site", "energy_eV": -0.39, "lengths_Å": {"O81–H82": 0.97, "H83–Cl75": 2.32, "O81–Si41": 2.82}, "stiff_vibrations_per_cm": [1630, 3642, 3714], "bonded_neighbours_Å": {"Si41": "Si50 2.36, Si49 2.36, Si37 2.37, Si34 2.38", "Cl75": "Si51 2.08", "O81": "H82 0.97, H83 0.97", "H82": "O81 0.97", "H83": "O81 0.97"}, "hirshfeld_charges_e": {"Si41": 0.01, "Cl75": -0.07, "O81": -0.25, "H82": 0.11, "H83": 0.1}, "gap_eV": {"r²SCAN+rVV10": 1.52, "HSE06-D3(BJ)": 1.97}, "dipole_e_Å": -0.5}, {"state": "the path's start", "is": "a minimum", "energy_eV": -0.17, "lengths_Å": {"Si49–O81": 3.07, "Si52–H82": 3.36, "O81–H82": 0.96, "Si49–Si52": 2.44}}, {"state": "the saddle", "is": "a saddle", "energy_eV": 1.17, "lengths_Å": {"Si49–O81": 1.79, "Si52–H82": 1.89, "O81–H82": 1.11, "Si49–Si52": 3.19}, "angles_deg": {"H82–O81–Si49": 91, "Si52–Si49–O81": 66, "O81–H82–Si52": 161, "Si49–Si52–H82": 40}, "imaginary_wavenumber_per_cm": 657, "stiff_vibrations_per_cm": [1778, 3537], "bonded_neighbours_Å": {"Si49": "O81 1.79, Cl73 2.08, Si41 2.33, Si48 2.34", "Si52": "H82 1.89, Cl76 2.10, Si44 2.33, Si43 2.33", "O81": "H83 0.98, H82 1.11, Si49 1.79", "H82": "O81 1.11, Si52 1.89"}, "hirshfeld_charges_e": {"Si49": 0.21, "Si52": 0.03, "O81": -0.15, "H82": 0.06}, "gap_eV": {"r²SCAN+rVV10": 1.46, "HSE06-D3(BJ)": 1.9}, "dipole_e_Å": -0.45}, {"state": "the path's end", "is": "a minimum", "energy_eV": -0.28, "lengths_Å": {"Si49–O81": 1.65, "Si52–H82": 1.5, "O81–H82": 2.17, "Si49–Si52": 3.41}, "stiff_vibrations_per_cm": [2060, 3797], "bonded_neighbours_Å": {"Si49": "O81 1.65, Cl73 2.09, Si48 2.37, Si41 2.37", "Si52": "H82 1.50, Cl76 2.03, Si44 2.33, Si43 2.33", "O81": "H83 0.96, Si49 1.65", "H82": "Si52 1.50"}, "hirshfeld_charges_e": {"Si49": 0.23, "Si52": 0.17, "O81": -0.28, "H82": -0.09}, "gap_eV": {"r²SCAN+rVV10": 1.52, "HSE06-D3(BJ)": 1.97}, "dipole_e_Å": -0.49}]}, "structures": {"about": "Positions in Å of the reacting groups and the atoms that hold them, with the vacuum along +z. The minima and saddles are r²SCAN+rVV10's. The slab is periodic in its plane, so two bonded atoms may be printed a cell apart.", "the path's start": "Si41 4.14 6.71 13.77; Si43 4.00 1.43 13.70; Si44 6.71 4.15 13.77; Si48 1.43 4.00 13.70; Si49 3.19 4.92 14.97; Si52 4.91 3.19 14.96; Cl73 2.35 5.50 16.76; Cl76 5.51 2.37 16.76; O81 5.33 5.34 17.13; H82 6.13 4.98 17.54; H83 5.21 6.21 17.53", "the saddle": "Si41 4.16 6.73 13.66; Si43 4.03 1.41 13.71; Si44 6.76 4.10 13.69; Si48 1.43 3.99 13.73; Si49 2.84 5.36 15.01; Si52 5.08 3.09 14.95; Cl73 1.49 6.67 15.90; Cl76 5.86 2.29 16.72; O81 3.51 4.95 16.62; H82 4.25 4.28 16.15; H83 3.88 5.72 17.10", "the path's end": "Si41 4.13 6.72 13.75; Si43 4.02 1.33 13.68; Si44 6.83 4.14 13.68; Si48 1.43 4.02 13.76; Si49 2.80 5.36 15.15; Si52 5.20 2.95 14.84; Cl73 1.44 6.74 15.93; Cl76 5.58 2.59 16.81; O81 3.37 4.76 16.58; H82 4.15 4.02 14.70; H83 2.97 5.16 17.36"}, "run_times": ["search for the step's paths with the learned potential PET-MAD and D3(BJ) (83 atoms): 762 s on 16 vCPUs (AMD EPYC).", "starts for a second search with the learned potential PET-MAD and D3(BJ) (83 atoms): 199 s on 8 vCPUs (AMD EPYC).", "searches for saddles and their ends with a learned potential, and not DFT (83 atoms): 27 s on one shared H100.", "single points on a second search's paths with the learned potential PET-MAD and D3(BJ) (83 atoms): 41 s on 4 vCPUs (Intel Xeon).", "search for the lowest product with the learned potential PET-MAD and D3(BJ) (83 atoms): 281 s on 16 vCPUs (AMD EPYC).", "first guesses at the step's saddles with the learned potential PET-MAD and D3(BJ) (83 atoms): 305 s on 16 vCPUs (AMD EPYC).", "relaxations with a learned potential, and not DFT (83 atoms): 43 s on one shared H100.", "checks of the proposed structures with the learned potential PET-MAD and D3(BJ) (83 atoms): 13 s on 8 vCPUs (Intel Xeon).", "single points of a molecule or a capped cluster in HSE06-D3(BJ), ωB97M-V, r²SCAN+rVV10, in a triple-zeta basis, in PySCF, 4 runs (23 to 26 atoms): 261 to 388 s each on 16 vCPUs (AMD EPYC).", "single points of a molecule or a capped cluster in HSE06-D3(BJ), ωB97M-V, r²SCAN+rVV10, in a triple-zeta basis, in PySCF (3 atoms): 12 s on 8 vCPUs (AMD EPYC)."]}